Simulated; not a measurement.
{"formula": "CrTiTaO6", "space_group": "P-31c", "property": "electric field gradients and quadrupole couplings", "method": {"name": "r²SCAN+U (U = 1 eV on Cr and 1.4 eV on Ti)", "program": "dft", "known_error": "In our tests on 74 crystals, none a known magnet or with a U, 83 quadrupole couplings lay typically 10% from the measured ones, but small ones can be far off, and in four salts with nearly degenerate d orbitals Fe's Mössbauer splittings were mostly 1.6 to 3 times too large."}, "notes": ["The gradients are for atoms at rest. Vzz is the tensor's principal value of largest size. A coupling is the size of eQVzz/h, for the isotope's tabulated quadrupole moment Q (Stone, IAEA, INDC(NDS)-0833, 2021).", "Spin–orbit coupling is left out, which can move the gradients at and beside Ta. In our tests it moved some heavy elements' by next to nothing, and Bi's in Bi₂Se₃ by over half.", "The gradients are those of the magnetic state, whose order, uneven filling of the orbitals or slight distortion can give a site a gradient or an asymmetry that the structure's symmetry forbids. Where it makes a site's atoms differ, the largest is given. An NQR line leaves out the hyperfine field of that order, which would split it.", "The remaining notes are on the crystal's structure and ground state.", "In our tests on oxides, the gap in r²SCAN with a U missed measured ones by 0.5 eV on average, and was about as often too wide as too narrow.", "r²SCAN+U can choose the wrong magnetic order, or give one to a crystal that really has none."], "structure": {"cell": {"a": 5.049, "c": 8.636}, "sites": [["Cr", "2b", 0, 0, 0], ["Ti", "2c", "1/3", "2/3", 0.25], ["Ta", "2d", "2/3", "1/3", 0.25], ["O", "12i", 0.0028, 0.3386, 0.1291]], "relaxed_in": "r²SCAN+U (U = 1 eV on Cr and 1.4 eV on Ti)", "starting_structure": "a calculated one from the Alexandria database"}, "values": {"sites": {"Cr": {"Vzz_1e21_V_per_m2": 0.4, "asymmetry": 0.0, "isotope": "53Cr", "quadrupole_coupling_size_MHz": 1.44, "highest_NQR_line_MHz": 0.721}, "Ti": {"Vzz_1e21_V_per_m2": 1.63, "asymmetry": 0.0, "Vzz_axis": "along c", "isotope": "49Ti", "quadrupole_coupling_size_MHz": 9.76, "highest_NQR_line_MHz": 2.09}, "Ta": {"Vzz_1e21_V_per_m2": 16.1, "asymmetry": 0.0, "isotope": "181Ta", "quadrupole_coupling_size_MHz": 1238, "highest_NQR_line_MHz": 265}, "O": {"Vzz_1e21_V_per_m2": 4.89, "asymmetry": 0.58, "isotope": "17O", "quadrupole_coupling_size_MHz": 3.03, "highest_NQR_line_MHz": 0.859}}}, "ground_state": {"method": "r²SCAN+U", "program": "dft", "energy_above_hull_meV_per_atom": 106, "magnetic_order": "antiferromagnetic"}, "notes_on_the_results": {"notes": ["The remaining notes are on the crystal's structure and ground state.", "Another structure of this formula, one from the Materials Project in space group P4_2nm, lies 106 meV per atom below the crystal."]}, "run_times": {"this_property": ["r²SCAN+U single point with electric field gradients (18 atoms, 320 k-points, spin-polarised): 17 s on 16 vCPUs (AMD EPYC)."]}}